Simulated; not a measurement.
{"formula": "LaIrCu4", "space_group": "Cmmm", "property": "Mössbauer parameters", "of": {"nucleus": "193Ir"}, "method": {"name": "r²SCAN", "program": "dft", "known_error": "These runs use's own PAW data, which differ from the ground state's."}, "notes": ["Spin–orbit coupling is left out, which can move the gradients at and beside Ir. In our tests it moved some heavy elements' by next to nothing, and Bi's in Bi₂Se₃ by over half.", "Where the asymmetry is near 1, the signs and Vzz's axis say little."], "structure": {"cell": {"a": 4.961, "b": 9.375, "c": 4.034}, "sites": [["La", "2a", 0, 0, 0], ["Ir", "2c", 0.5, 0, 0.5], ["Cu", "4f", 0.25, 0.25, 0.5], ["Cu", "4i", 0, 0.3258, 0]], "relaxed_in": "r²SCAN", "starting_structure": "a guess, made by putting other elements into another crystal's structure, and relaxing or resizing it with learned potentials"}, "values": {"sites": {"Ir": {"isomer_shift_mm_per_s": 0.65, "quadrupole_splitting_mm_per_s": -4.99, "Vzz_1e21_V_per_m2": -29.0, "asymmetry": 0.85, "Vzz_axis": "along b"}}}, "ground_state": {"method": "r²SCAN", "program": "dft", "energy_above_hull_meV_per_atom": 0, "magnetic_order": "none"}, "notes_on_the_results": {"notes": ["The parameters are for atoms at rest. Velocities are for the γ ray of 73 keV. The splitting has the sign of eQVzz, for the ground level's tabulated quadrupole moment Q of +751 mb (Stone, IAEA, INDC(NDS)-0833, 2021).", "By Löwdin's projections in the DFT code, Ir's d orbitals hold 8.29 electrons, and dxy + dx²−y² − (dxz + dyz)/2 − dz² is +0.09, with z along the axis of Vzz. These counts move charge from anions to cations, so they compare only between sites with like neighbours, and to about 0.03 electron. A positive imbalance makes Vzz more positive, but uneven p orbitals, which aren't counted, often outweigh it.", "The isomer shift is against Ir metal, from the density at the nucleus by a straight line that is fitted to the measured shifts of 7 sites. So few sites make the known error itself unsure, and five of them are complex ions, which we calculated in salts of our own choice."]}, "run_times": {"this_property": ["r²SCAN single point with electric field gradients (6 atoms, 4,320 k-points): 61 s on 4 vCPUs (Intel Xeon).", "r²SCAN single point with electric field gradients on a coarser k-mesh as a check (6 atoms, 2,080 k-points): 49 s on 4 vCPUs (Intel Xeon).", "r²SCAN single point (6 atoms, 960 k-points): 27 s on 4 vCPUs (AMD EPYC).", "Together these used 9.1 vCPU-minutes."]}}